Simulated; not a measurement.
{"material": "amorphous Al₀.₅Mg₀.₅O₁.₀₇N₀.₁₂ on 4H-SiC", "family": "amorphous insulators on GaN and silicon carbide", "design": {"channel": "4H-SiC", "host": "Al", "guest": "Mg", "share": 0.5, "nitrogen": 0.1}, "what": "one cell of amorphous Al₀.₅Mg₀.₅O₁.₀₇N₀.₁₂", "formula": "Al29Mg29N7O62", "method": "Quenched from the melt with the learned potential PET-MAD, which also gave the vibrations, and relaxed with its cell in r²SCAN (our DFT code). The gap with vibrations is from one snapshot, so its difference from the gap at rest is noisy. A gap is at Γ. It passes over one filled level for every 20 anions, and up to as many empty ones that are spread over fewer than ten atoms. The optical permittivity is from r²SCAN in VASP.", "check_against_measurements": {"summary": "Barriers for holes were compared with 18 photoemission values from three groups, mostly of simple oxides on GaN. A change of insulator within one group's values was 0.63 eV off, against 1.03 eV for predicting no change, but among the metal oxides alone it was hardly better than predicting no change. Barriers for electrons failed the same check (1.6 eV off, no better than no change), and oxynitrides, the interface's own dipole and the other properties are unchecked.", "properties": {"barrier for holes": {"bar": "missed, with an error in a change of 0.63 eV, where 0.5 was allowed and predicting no change gives 1.03", "least_change_taken_as_resolved": "0.65 eV"}}, "failed": {"barrier for electrons": "an error in a change of 1.63 eV, against a bar of 0.50 and 1.60 for predicting no change"}}, "known_limit": "Against 12 measured cases on GaN and SiC, ten of this method's conduction edges were within about 0.8 eV, as often high as low. MgO's was about 3 eV too low, and that of an oxide of Al and Ti 1.5 eV too high. So a change in the barrier for electrons between insulators was no better than predicting none.", "caveats": ["By our own rule, a cell is partly crystallised if its cations' strongest Bragg peak is over half a perfect crystal's. Glassy ones have 0.15 to 0.4 of it, and some lie between.", "The hybrid's gaps of these glasses can miss those of real films by about 2 eV either way. Silica's is 9.9 eV against a measured 8.9 (Afanas'ev and Stesmans, 2000), and MgO's barriers on GaN are 2.3 eV for holes and 0.1 for electrons, against a measured 1.2 and 2.8 (Supardan and colleagues, 2019)."], "quench_ps": 14.1, "partly_crystallised": false, "density_g_cm3": 2.903, "optical_permittivity_zz": 2.885, "gap_ev": {"r2scan": 3.306, "hse06": 4.224, "dielectric_dependent_pbe0": 5.82, "dielectric_dependent_pbe0_with_vibrations": 5.463}, "cations": {"Al": {"anions_around": 4.138, "median_bond_angstrom": 1.783}, "Mg": {"anions_around": 4.897, "median_bond_angstrom": 2.088}}, "largest_force_left_ev_angstrom": 0.033, "structure_from_learned_potential": {"lattice_angstrom": [[11.386, 0.0, 0.0], [0.0, 11.386, 0.0], [0.0, 0.0, 11.386]], "sites_fractional": [["Mg", 0.6902, 0.786, 0.7447], ["O", 0.1497, 0.1152, 0.3542], ["Mg", 0.4561, 0.5899, 0.0879], ["O", 0.5347, 0.2997, 0.624], ["Al", 0.5061, 0.5915, 0.4329], ["Mg", 0.7553, 0.4935, 0.42], ["Mg", 0.2379, 0.7106, 0.0488], ["Al", 0.0205, 0.8357, 0.1958], ["Al", 0.8285, 0.6912, 0.251], ["O", 0.2448, 0.7147, 0.6914], ["O", 0.801, 0.3162, 0.6756], ["O", 0.0517, 0.7715, 0.7991], ["Mg", 0.9919, 0.109, 0.2558], ["Al", 0.8239, 0.5888, 0.8077], ["O", 0.3878, 0.6362, 0.5236], ["Al", 0.3211, 0.4709, 0.9388], ["O", 0.0341, 0.1182, 0.0818], ["Mg", 0.141, 0.9488, 0.0011], ["N", 0.1106, 0.5467, 0.5787], ["Al", 0.7951, 0.0358, 0.7592], ["O", 0.8176, 0.5792, 0.1401], ["O", 0.2728, 0.0679, 0.0223], ["O", 0.9829, 0.6917, 0.2484], ["Al", 0.5917, 0.348, 0.3434], ["O", 0.7052, 0.4982, 0.8308], ["O", 0.1712, 0.7056, 0.4139], ["Al", 0.1341, 0.3934, 0.5962], ["O", 0.9638, 0.5196, 0.8117], ["O", 0.4892, 0.9728, 0.9318], ["O", 0.3788, 0.1491, 0.7512], ["O", 0.6151, 0.212, 0.8338], ["Al", 0.6731, 0.1964, 0.1352], ["Al", 0.4203, 0.9854, 0.3639], ["O", 0.5609, 0.6893, 0.3258], ["O", 0.9147, 0.4503, 0.4454], ["O", 0.824, 0.7071, 0.9158], ["Al", 0.049, 0.391, 0.8894], ["Mg", 0.9061, 0.2529, 0.0591], ["O", 0.6806, 0.4509, 0.2753], ["O", 0.3785, 0.0838, 0.2504], ["O", 0.7434, 0.0294, 0.9134], ["O", 0.8942, 0.154, 0.4124], ["Al", 0.233, 0.6525, 0.5486], ["O", 0.0165, 0.92, 0.5568], ["Mg", 0.2579, 0.2934, 0.784], ["Mg", 0.7412, 0.3381, 0.8732], ["O", 0.0256, 0.4065, 0.0536], ["O", 0.2673, 0.3195, 0.6107], ["Mg", 0.073, 0.0309, 0.679], ["O", 0.3522, 0.9105, 0.7129], ["Mg", 0.9977, 0.5668, 0.1186], ["O", 0.9282, 0.1073, 0.7256], ["Al", 0.9745, 0.7547, 0.9355], ["O", 0.0751, 0.663, 0.0075], ["Al", 0.9472, 0.2999, 0.4061], ["Al", 0.1685, 0.1794, 0.035], ["Mg", 0.0549, 0.5765, 0.3914], ["O", 0.31, 0.2682, 0.3947], ["O", 0.209, 0.2643, 0.1627], ["O", 0.0554, 0.3348, 0.7155], ["O", 0.7886, 0.0998, 0.1731], ["N", 0.7314, 0.3203, 0.0567], ["O", 0.1717, 0.8345, 0.1721], ["Al", 0.6809, 0.2493, 0.6034], ["Al", 0.0918, 0.363, 0.1867], ["N", 0.4278, 0.3812, 0.8569], ["O", 0.1552, 0.9828, 0.8178], ["Al", 0.7147, 0.6883, 0.5419], ["Mg", 0.9296, 0.5091, 0.6189], ["O", 0.5978, 0.2177, 0.2672], ["N", 0.6178, 0.8143, 0.5752], ["O", 0.5345, 0.7523, 0.0728], ["Mg", 0.4502, 0.7641, 0.6504], ["Mg", 0.5092, 0.3378, 0.0178], ["O", 0.5141, 0.9079, 0.2632], ["Al", 0.2499, 0.7702, 0.2963], ["Al", 0.4875, 0.2649, 0.7653], ["Al", 0.3639, 0.0415, 0.6268], ["N", 0.4724, 0.0341, 0.5089], ["O", 0.3663, 0.6183, 0.9463], ["O", 0.6918, 0.2966, 0.4545], ["O", 0.819, 0.892, 0.7332], ["Mg", 0.6635, 0.8392, 0.3397], ["O", 0.987, 0.9389, 0.3046], ["O", 0.6028, 0.5274, 0.041], ["Al", 0.9262, 0.2569, 0.7404], ["Mg", 0.4495, 0.7932, 0.9237], ["O", 0.3712, 0.4334, 0.0911], ["Al", 0.6201, 0.9746, 0.546], ["Mg", 0.8937, 0.9821, 0.451], ["O", 0.5424, 0.7157, 0.8003], ["O", 0.7632, 0.8117, 0.1787], ["Mg", 0.5432, 0.5469, 0.8483], ["Mg", 0.9408, 0.8003, 0.6627], ["O", 0.2732, 0.8347, 0.9316], ["N", 0.345, 0.6716, 0.211], ["O", 0.0778, 0.2954, 0.4891], ["O", 0.4663, 0.4427, 0.3801], ["O", 0.1526, 0.2616, 0.9115], ["O", 0.1884, 0.4713, 0.8593], ["O", 0.2954, 0.8931, 0.3795], ["O", 0.9722, 0.874, 0.044], ["O", 0.6308, 0.5586, 0.5173], ["Al", 0.2131, 0.8382, 0.7832], ["Al", 0.7147, 0.4611, 0.126], ["Al", 0.2691, 0.1796, 0.2769], ["O", 0.9727, 0.2923, 0.2515], ["Mg", 0.3312, 0.0171, 0.8643], ["O", 0.5482, 0.1565, 0.0505], ["Mg", 0.4078, 0.3427, 0.516], ["O", 0.7214, 0.9804, 0.4221], ["O", 0.912, 0.2951, 0.8884], ["N", 0.8254, 0.6549, 0.6568], ["O", 0.1358, 0.489, 0.2591], ["O", 0.788, 0.6881, 0.3983], ["Al", 0.2007, 0.2021, 0.4855], ["Al", 0.4811, 0.764, 0.2181], ["O", 0.6941, 0.089, 0.6409], ["Mg", 0.731, 0.139, 0.3545], ["Al", 0.5979, 0.0827, 0.9203], ["Mg", 0.3134, 0.4879, 0.2516], ["Mg", 0.1401, 0.9537, 0.4329], ["Mg", 0.1201, 0.6046, 0.77], ["Mg", 0.4306, 0.0333, 0.0987], ["Mg", 0.6976, 0.6928, 0.0439], ["Mg", 0.8151, 0.9591, 0.0732], ["O", 0.215, 0.0759, 0.5758]]}, "structure_after_r2scan": {"lattice_angstrom": [[11.335, 0.072, -0.062], [0.072, 11.586, 0.151], [-0.062, 0.151, 11.227]], "sites_fractional": [["Mg", 0.6986, 0.7869, 0.7423], ["O", 0.1499, 0.1174, 0.3528], ["Mg", 0.4604, 0.5916, 0.0892], ["O", 0.5289, 0.2949, 0.6222], ["Al", 0.5069, 0.5906, 0.4346], ["Mg", 0.755, 0.4963, 0.4171], ["Mg", 0.2415, 0.7065, 0.0485], ["Al", 0.0209, 0.8369, 0.197], ["Al", 0.8315, 0.6911, 0.2493], ["O", 0.2444, 0.7156, 0.6914], ["O", 0.7878, 0.3076, 0.6845], ["O", 0.0547, 0.772, 0.7994], ["Mg", 0.9893, 0.1122, 0.2569], ["Al", 0.8263, 0.5902, 0.8103], ["O", 0.3902, 0.636, 0.526], ["Al", 0.3269, 0.4683, 0.9393], ["O", 0.0252, 0.1213, 0.0827], ["Mg", 0.1464, 0.9407, 0.0037], ["N", 0.1149, 0.5448, 0.5782], ["Al", 0.7965, 0.0348, 0.7587], ["O", 0.8218, 0.5778, 0.1445], ["O", 0.268, 0.0649, 0.0228], ["O", 0.986, 0.694, 0.2481], ["Al", 0.5898, 0.3497, 0.343], ["O", 0.7077, 0.5006, 0.8264], ["O", 0.172, 0.7031, 0.4125], ["Al", 0.13, 0.3916, 0.5936], ["O", 0.9673, 0.5236, 0.8185], ["O", 0.4884, 0.9731, 0.9326], ["O", 0.3786, 0.1444, 0.751], ["O", 0.6146, 0.2054, 0.8325], ["Al", 0.6709, 0.1986, 0.1354], ["Al", 0.418, 0.9819, 0.3637], ["O", 0.5617, 0.6892, 0.3266], ["O", 0.9133, 0.4471, 0.4484], ["O", 0.8259, 0.7081, 0.9152], ["Al", 0.0454, 0.3915, 0.8889], ["Mg", 0.8997, 0.2586, 0.0635], ["O", 0.6752, 0.4531, 0.2729], ["O", 0.3778, 0.0846, 0.2512], ["O", 0.7444, 0.0246, 0.9139], ["O", 0.894, 0.1539, 0.4142], ["Al", 0.2346, 0.6506, 0.5507], ["O", 0.0191, 0.9228, 0.5569], ["Mg", 0.2604, 0.2963, 0.7906], ["Mg", 0.7346, 0.3397, 0.8664], ["O", 0.0236, 0.409, 0.0523], ["O", 0.2629, 0.3163, 0.6138], ["Mg", 0.0716, 0.0324, 0.6797], ["O", 0.3543, 0.9082, 0.7145], ["Mg", 0.0017, 0.5665, 0.1196], ["O", 0.9283, 0.1094, 0.7301], ["Al", 0.9758, 0.756, 0.9356], ["O", 0.0792, 0.6633, 0.0075], ["Al", 0.9432, 0.2995, 0.4074], ["Al", 0.1601, 0.1745, 0.0316], ["Mg", 0.0579, 0.576, 0.3916], ["O", 0.3083, 0.2692, 0.3928], ["O", 0.2056, 0.2621, 0.1559], ["O", 0.0372, 0.3463, 0.7087], ["O", 0.7903, 0.1065, 0.1741], ["N", 0.7165, 0.3263, 0.0542], ["O", 0.1722, 0.8358, 0.1697], ["Al", 0.675, 0.2431, 0.6048], ["Al", 0.0913, 0.3619, 0.186], ["N", 0.4248, 0.3695, 0.8605], ["O", 0.1559, 0.9781, 0.8179], ["Al", 0.7177, 0.6852, 0.5417], ["Mg", 0.9355, 0.5112, 0.624], ["O", 0.594, 0.223, 0.2662], ["N", 0.6224, 0.8128, 0.5683], ["O", 0.5316, 0.7563, 0.0722], ["Mg", 0.4553, 0.7676, 0.6458], ["Mg", 0.508, 0.3276, 0.0217], ["O", 0.5095, 0.906, 0.2602], ["Al", 0.2504, 0.7695, 0.2965], ["Al", 0.4848, 0.2587, 0.7662], ["Al", 0.3655, 0.0394, 0.6274], ["N", 0.4722, 0.0282, 0.5085], ["O", 0.3726, 0.6123, 0.9403], ["O", 0.691, 0.2939, 0.4549], ["O", 0.8235, 0.8947, 0.7299], ["Mg", 0.6634, 0.8374, 0.3419], ["O", 0.9873, 0.9413, 0.302], ["O", 0.6112, 0.5472, 0.0351], ["Al", 0.9205, 0.2564, 0.7446], ["Mg", 0.4529, 0.7997, 0.9191], ["O", 0.38, 0.4348, 0.0959], ["Al", 0.6219, 0.9719, 0.5436], ["Mg", 0.8935, 0.9826, 0.4493], ["O", 0.5495, 0.7229, 0.8006], ["O", 0.7644, 0.8125, 0.1774], ["Mg", 0.5504, 0.5582, 0.8568], ["Mg", 0.9443, 0.8017, 0.6614], ["O", 0.277, 0.8306, 0.9331], ["N", 0.3452, 0.671, 0.2111], ["O", 0.0776, 0.2943, 0.4863], ["O", 0.4642, 0.4452, 0.3817], ["O", 0.1428, 0.2562, 0.9038], ["O", 0.1905, 0.4652, 0.8625], ["O", 0.2943, 0.8902, 0.379], ["O", 0.9734, 0.8733, 0.042], ["O", 0.6339, 0.5582, 0.5195], ["Al", 0.2143, 0.8368, 0.7827], ["Al", 0.7137, 0.4668, 0.1221], ["Al", 0.2694, 0.1812, 0.2748], ["O", 0.9694, 0.2949, 0.2509], ["Mg", 0.3284, 0.0162, 0.8643], ["O", 0.5497, 0.1487, 0.0521], ["Mg", 0.4014, 0.3447, 0.5162], ["O", 0.7211, 0.9805, 0.4175], ["O", 0.9074, 0.2986, 0.8917], ["N", 0.8311, 0.6579, 0.6577], ["O", 0.1356, 0.4862, 0.2572], ["O", 0.7907, 0.6839, 0.3974], ["Al", 0.1999, 0.2018, 0.4852], ["Al", 0.4796, 0.7642, 0.2174], ["O", 0.6925, 0.0846, 0.6382], ["Mg", 0.7283, 0.1416, 0.3579], ["Al", 0.5982, 0.0784, 0.9211], ["Mg", 0.315, 0.4892, 0.2531], ["Mg", 0.1421, 0.9578, 0.4327], ["Mg", 0.1239, 0.6047, 0.7763], ["Mg", 0.4313, 0.0292, 0.1016], ["Mg", 0.6979, 0.7029, 0.0433], ["Mg", 0.8231, 0.9679, 0.074], ["O", 0.2158, 0.0754, 0.5758]]}, "run_times": ["r²SCAN and HSE06 on the channel's crystal in our DFT code (8 atoms): 8 s on 16 vCPUs (Intel Xeon).", "melt, quench and vibrations of the glass with PET-MAD, 6 runs (127 atoms): 1,495 to 3,050 s each on 4 vCPUs (AMD EPYC, Intel Xeon).", "r²SCAN relaxation of the glass in our DFT code, 6 runs (127 atoms): 108 to 503 s each on 16 vCPUs (Intel Xeon).", "levels of the glass in our DFT code, once with HSE06 and twice with dielectric-dependent PBE0, 6 runs (127 atoms): 316 to 411 s each on 16 vCPUs (Intel Xeon).", "melt and quench of the insulator on the channel with PET-MAD, 10 runs (302 atoms): 860 to 1,791 s each on 16 vCPUs (AMD EPYC, Intel Xeon).", "r²SCAN relaxation of the stack in our DFT code, 10 runs (398 atoms): 168 to 480 s each on 16 vCPUs (Intel Xeon)."]}